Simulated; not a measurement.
{"material": "amorphous Si₀.₆Mg₀.₄O₁.₆ on Si", "family": "amorphous insulators on silicon, germanium and other cubic channels", "design": {"channel": "Si", "host": "Si", "guest": "Mg", "share": 0.4, "nitrogen": 0}, "what": "one periodic stack of amorphous Si₀.₆Mg₀.₄O₁.₆ and Si(001), with two interfaces", "formula": "Mg20O96Si118", "method": "A stack is periodic, with two abrupt interfaces on Si(001), and has no native oxide, interlayer, hydrogen or fixed charge. The insulator has just enough extra anions to take the electrons of the faces' cut bonds. The insulator was melted and quenched between the faces by the learned potential PET-MAD, with every mass set to 25 u, under restraints that keep the channel whole, its back bonds free of anions, the anions apart and the film unpolarised. Then r²SCAN relaxed it for up to about eight steps at one k-point, with the channel's inner planes held, and lined up the two sides by the potentials at their atoms. The insulator's edges are medians over 6 cells of the glass alone, which PET-MAD quenched and r²SCAN relaxed. They are from PBE0 with 1/ε∞ of exact exchange, in one snapshot of PET-MAD's zero-point and 300 K vibrations. The channel's edges are HSE06's at r²SCAN's lattice, with the valence edge raised as spin–orbit coupling raises r²SCAN's. The code is our DFT code, but for the channel's lattice and spin–orbit shift and the glass's ε∞, which are VASP's.", "check_against_measurements": {"summary": "This method failed its check, against internal photoemission from one group on 12 channels and photoemission from seven groups on silicon. Between channels, a change in the insulator's conduction edge over the channel's valence edge was 0.68 eV off (root mean square), where 0.5 was allowed and predicting no change gives 0.70. A change of insulator was 0.69 eV off for electrons, against 0.64, and 0.87 for holes, against 0.92. Without silica, both were about twice as far off as predicting no change. Against internal photoemission, the conduction edges of insulators other than silica lay 0.5 eV too low on silicon, on average, and 0.5 eV too high on germanium. Barriers for holes were 0.7 eV too high on average, and Al₂O₃'s and HfO₂'s on silicon 0.9 to 2.3 eV too high. Nine of the alloy channels weren't compared, SiGe among them. The channel's gap, which the barrier for electrons subtracts, is unchecked, as are the density, the permittivity and the bonds.", "properties": {}}, "caveats": ["The potential feels no long-range field, and it sets where the ions near the interface end up, and so the interface's dipole. Melting eight pairs again in r²SCAN moved their mean barriers by up to 0.7 eV, and the standard errors leave that out.", "A stack has a gap if r²SCAN gives it over 0.3 eV at its one k-point. The others are averaged in, and the mean is unsound if they are the majority.", "By our own rule, a cell is partly crystallised if its cations' strongest Bragg peak is over half a perfect crystal's. Glassy ones have 0.15 to 0.4 of it, and some lie between.", "The hybrid's gaps of these glasses can miss those of real films by about 2 eV either way. Silica's is 9.9 eV against a measured 8.9 (Afanas'ev and Stesmans, 2000)."], "against_photoemission": "This very pair wasn't compared. In the check's Si₀.₆Hf₀.₄O₂ on Si, the insulator's conduction edge over the channel's valence edge is 0.28 eV above one group's measured value, and the barrier for holes is 1.22 eV above one group's measured value. In the check's SiO₂ on Si, the insulator's conduction edge over the channel's valence edge is 0.11 eV below the median of 3 series of measurements (whose values span 0.2 eV), and the barrier for holes is 1.13 eV above the median of 5 series of measurements (whose values span 0.5 eV). This design may miss by another amount.", "this_stack": {"electron_barrier_ev": 2.537, "hole_barrier_ev": 4.35, "r2scan_gap_at_one_k_point_ev": 1.035}, "mean_of_all_stacks": {"electron_barrier_ev": 2.216, "hole_barrier_ev": 4.671, "percent_with_a_gap": 100.0}, "partly_crystallised": false, "strongest_bragg_peak_of_the_cations": 0.238, "mean_atom_of_the_channel_faces": {"bonds_to_insulator_anions": 2.0, "bonds_to_insulator_cations": 0.0, "bonds_along_the_face": 0.0, "share_with_under_four_bonds": 0.0}, "largest_force_left_ev_angstrom": 0.15, "quench_ps": 14.1, "structure_from_learned_potential": {"lattice_angstrom": [[10.88, 0.0, 0.0], [0.0, 10.88, 0.0], [0.0, 0.0, 31.999]], "sites_fractional": [["Si", 0.0185, 0.0297, 0.431], ["Si", 0.2145, 0.2494, 0.4316], ["Si", 0.0172, 0.5217, 0.4173], ["Si", 0.2145, 0.7336, 0.4277], ["Si", 0.513, 0.0158, 0.431], ["Si", 0.7198, 0.2237, 0.4248], ["Si", 0.5361, 0.5296, 0.4299], ["Si", 0.7493, 0.7301, 0.424], ["Si", 0.1263, 0.3758, 0.3801], ["Si", 0.3705, 0.1327, 0.39], ["Si", 0.1197, 0.8823, 0.3849], ["Si", 0.3766, 0.6299, 0.3892], ["Si", 0.6209, 0.3764, 0.3851], ["Si", 0.8742, 0.1256, 0.3851], ["Si", 0.6258, 0.8771, 0.3864], ["Si", 0.8763, 0.628, 0.3772], ["Si", 0.9973, 0.2492, 0.3403], ["Si", 0.2524, 0.0041, 0.343], ["Si", 0.0027, 0.7575, 0.339], ["Si", 0.2579, 0.5037, 0.3416], ["Si", 0.4943, 0.2507, 0.3426], ["Si", 0.751, 0.9983, 0.3416], ["Si", 0.4997, 0.7514, 0.3428], ["Si", 0.7478, 0.4958, 0.3399], ["Si", 0.125, 0.125, 0.2975], ["Si", 0.375, 0.375, 0.2975], ["Si", 0.125, 0.625, 0.2975], ["Si", 0.375, 0.875, 0.2975], ["Si", 0.625, 0.125, 0.2975], ["Si", 0.875, 0.375, 0.2975], ["Si", 0.625, 0.625, 0.2975], ["Si", 0.875, 0.875, 0.2975], ["Si", 0.0, 0.0, 0.255], ["Si", 0.25, 0.25, 0.255], ["Si", 0.0, 0.5, 0.255], ["Si", 0.25, 0.75, 0.255], ["Si", 0.5, 0.0, 0.255], ["Si", 0.75, 0.25, 0.255], ["Si", 0.5, 0.5, 0.255], ["Si", 0.75, 0.75, 0.255], ["Si", 0.125, 0.375, 0.2125], ["Si", 0.375, 0.125, 0.2125], ["Si", 0.125, 0.875, 0.2125], ["Si", 0.375, 0.625, 0.2125], ["Si", 0.625, 0.375, 0.2125], ["Si", 0.875, 0.125, 0.2125], ["Si", 0.625, 0.875, 0.2125], ["Si", 0.875, 0.625, 0.2125], ["Si", 0.0, 0.25, 0.17], ["Si", 0.25, 0.0, 0.17], ["Si", 0.0, 0.75, 0.17], ["Si", 0.25, 0.5, 0.17], ["Si", 0.5, 0.25, 0.17], ["Si", 0.75, 0.0, 0.17], ["Si", 0.5, 0.75, 0.17], ["Si", 0.75, 0.5, 0.17], ["Si", 0.125, 0.125, 0.1275], ["Si", 0.375, 0.375, 0.1275], ["Si", 0.125, 0.625, 0.1275], ["Si", 0.375, 0.875, 0.1275], ["Si", 0.625, 0.125, 0.1275], ["Si", 0.875, 0.375, 0.1275], ["Si", 0.625, 0.625, 0.1275], ["Si", 0.875, 0.875, 0.1275], ["Si", 0.0014, 0.0017, 0.0849], ["Si", 0.2447, 0.2557, 0.0834], ["Si", 0.0027, 0.4999, 0.0847], ["Si", 0.255, 0.7498, 0.0837], ["Si", 0.5021, 0.9955, 0.0844], ["Si", 0.7488, 0.2517, 0.0891], ["Si", 0.494, 0.5026, 0.0867], ["Si", 0.75, 0.7528, 0.0849], ["Si", 0.1226, 0.3833, 0.0369], ["Si", 0.3819, 0.1332, 0.0455], ["Si", 0.1321, 0.8825, 0.0426], ["Si", 0.3779, 0.6186, 0.0397], ["Si", 0.6241, 0.3768, 0.0496], ["Si", 0.8731, 0.1352, 0.0466], ["Si", 0.6252, 0.868, 0.0393], ["Si", 0.8806, 0.6313, 0.0441], ["Si", 0.9471, 0.2944, 0.0029], ["Si", 0.2598, 0.0153, 0.0034], ["Si", 0.0259, 0.7377, 0.0028], ["Si", 0.2329, 0.5269, 0.9924], ["Si", 0.5292, 0.2378, 0.0052], ["Si", 0.7329, 0.0283, 0.0061], ["Si", 0.538, 0.7018, 0.9979], ["Si", 0.7454, 0.5021, 0.0093], ["Si", 0.9396, 0.7554, 0.9124], ["O", 0.8919, 0.7816, 0.7892], ["O", 0.2025, 0.3901, 0.8408], ["O", 0.2431, 0.3423, 0.5562], ["Si", 0.9452, 0.4585, 0.506], ["Si", 0.2164, 0.4232, 0.5151], ["O", 0.434, 0.139, 0.9098], ["O", 0.1496, 0.5083, 0.7696], ["Mg", 0.691, 0.3131, 0.841], ["O", 0.8309, 0.3886, 0.9833], ["Mg", 0.3703, 0.8581, 0.5078], ["O", 0.051, 0.7495, 0.8781], ["Si", 0.8839, 0.5204, 0.8784], ["O", 0.5803, 0.3909, 0.8016], ["O", 0.7458, 0.8049, 0.6326], ["O", 0.5374, 0.0615, 0.84], ["O", 0.2842, 0.6488, 0.8573], ["O", 0.0701, 0.0585, 0.9052], ["O", 0.7552, 0.8011, 0.5387], ["O", 0.7649, 0.273, 0.4698], ["Mg", 0.0419, 0.7612, 0.6642], ["Si", 0.1024, 0.1676, 0.938], ["Mg", 0.0508, 0.8453, 0.8127], ["Si", 0.525, 0.0456, 0.79], ["O", 0.4559, 0.578, 0.6693], ["O", 0.5053, 0.4901, 0.478], ["O", 0.8098, 0.9921, 0.9638], ["O", 0.2351, 0.8022, 0.4719], ["O", 0.7114, 0.5977, 0.5992], ["O", 0.4601, 0.7636, 0.6048], ["O", 0.6407, 0.2446, 0.8992], ["O", 0.4911, 0.309, 0.963], ["O", 0.9113, 0.4074, 0.6989], ["O", 0.7972, 0.4042, 0.8821], ["O", 0.7874, 0.6132, 0.6805], ["Si", 0.7842, 0.2515, 0.5191], ["O", 0.3549, 0.9385, 0.9741], ["O", 0.3461, 0.3718, 0.779], ["Si", 0.4843, 0.3269, 0.7689], ["O", 0.6673, 0.0289, 0.7717], ["Si", 0.8572, 0.7161, 0.5154], ["O", 0.4458, 0.6705, 0.7486], ["O", 0.4256, 0.9057, 0.8938], ["O", 0.6524, 0.3313, 0.6345], ["O", 0.7939, 0.0252, 0.6628], ["O", 0.8981, 0.222, 0.6198], ["Mg", 0.5889, 0.5396, 0.7623], ["O", 0.4783, 0.7449, 0.9532], ["O", 0.3651, 0.3872, 0.6274], ["O", 0.4975, 0.532, 0.5628], ["O", 0.4802, 0.7169, 0.5163], ["Si", 0.3769, 0.8425, 0.9362], ["O", 0.3028, 0.5441, 0.5127], ["O", 0.9891, 0.0189, 0.8241], ["O", 0.1336, 0.8208, 0.6158], ["O", 0.1143, 0.622, 0.437], ["O", 0.8425, 0.0978, 0.8901], ["Si", 0.8066, 0.6607, 0.7941], ["O", 0.4472, 0.3817, 0.8847], ["O", 0.7914, 0.1117, 0.5371], ["O", 0.4812, 0.1762, 0.7711], ["O", 0.2153, 0.8694, 0.8407], ["Mg", 0.8337, 0.8839, 0.7456], ["O", 0.0039, 0.2375, 0.8542], ["O", 0.2297, 0.3349, 0.4741], ["O", 0.9452, 0.6638, 0.6231], ["Si", 0.5004, 0.2767, 0.9125], ["O", 0.6469, 0.6285, 0.4377], ["Si", 0.3888, 0.6687, 0.7008], ["Mg", 0.7969, 0.2787, 0.9251], ["Mg", 0.9809, 0.1771, 0.7868], ["O", 0.1221, 0.2654, 0.7753], ["O", 0.6268, 0.1134, 0.4394], ["Mg", 0.0794, 0.6643, 0.5812], ["O", 0.3264, 0.9652, 0.6231], ["O", 0.9804, 0.7958, 0.9586], ["O", 0.1202, 0.1365, 0.4436], ["Mg", 0.7331, 0.1998, 0.5965], ["Si", 0.7999, 0.6633, 0.632], ["O", 0.5621, 0.9544, 0.6462], ["Si", 0.2332, 0.3909, 0.6052], ["Si", 0.2059, 0.7616, 0.8749], ["O", 0.4646, 0.9659, 0.4742], ["O", 0.1305, 0.3014, 0.6271], ["O", 0.9118, 0.3289, 0.527], ["O", 0.9471, 0.4524, 0.4557], ["Si", 0.2025, 0.3785, 0.7879], ["O", 0.8315, 0.7631, 0.4663], ["O", 0.0108, 0.6336, 0.7148], ["O", 0.2779, 0.4992, 0.947], ["Si", 0.6947, 0.9087, 0.6637], ["Si", 0.978, 0.0919, 0.8666], ["Mg", 0.6034, 0.7214, 0.567], ["O", 0.2032, 0.5407, 0.6029], ["O", 0.1567, 0.7514, 0.7712], ["Si", 0.0971, 0.3441, 0.8721], ["Mg", 0.1031, 0.8753, 0.5056], ["Si", 0.4354, 0.8725, 0.6378], ["O", 0.962, 0.8894, 0.6987], ["O", 0.0822, 0.4913, 0.5222], ["Mg", 0.387, 0.5827, 0.6115], ["O", 0.9708, 0.228, 0.9557], ["O", 0.8831, 0.068, 0.7404], ["Mg", 0.8172, 0.959, 0.5095], ["Mg", 0.6385, 0.4409, 0.585], ["O", 0.2287, 0.9197, 0.5475], ["O", 0.6828, 0.309, 0.5495], ["O", 0.1221, 0.6288, 0.9925], ["O", 0.7098, 0.2199, 0.7163], ["Si", 0.8851, 0.5429, 0.7113], ["O", 0.6463, 0.5982, 0.9866], ["O", 0.8006, 0.2187, 0.7973], ["O", 0.1055, 0.0668, 0.6018], ["O", 0.6343, 0.9848, 0.9102], ["O", 0.8536, 0.5923, 0.8359], ["Si", 0.1407, 0.6316, 0.7422], ["O", 0.24, 0.6424, 0.704], ["O", 0.6625, 0.6951, 0.7895], ["O", 0.4046, 0.8122, 0.6843], ["O", 0.8725, 0.6229, 0.9155], ["O", 0.0273, 0.1228, 0.6755], ["O", 0.522, 0.3972, 0.7265], ["O", 0.1631, 0.2809, 0.9126], ["O", 0.8491, 0.5669, 0.5199], ["Si", 0.197, 0.9448, 0.5966], ["Mg", 0.7952, 0.3052, 0.6713], ["O", 0.4519, 0.9203, 0.78], ["Si", 0.5076, 0.0282, 0.8877], ["O", 0.6345, 0.1353, 0.9919], ["Mg", 0.5025, 0.3916, 0.6664], ["Si", 0.9233, 0.0297, 0.6899], ["Mg", 0.3206, 0.7934, 0.7966], ["O", 0.1772, 0.1155, 0.9766], ["Si", 0.0403, 0.1827, 0.6272], ["Si", 0.7516, 0.1491, 0.7558], ["Si", 0.4492, 0.572, 0.5166], ["Mg", 0.3213, 0.4979, 0.8876], ["O", 0.9733, 0.9747, 0.4762], ["O", 0.6882, 0.8579, 0.7112], ["O", 0.9942, 0.7543, 0.5312], ["O", 0.0231, 0.4666, 0.8843], ["O", 0.8176, 0.5554, 0.7573], ["O", 0.2448, 0.7869, 0.9237], ["Mg", 0.5653, 0.808, 0.7514], ["O", 0.8432, 0.8589, 0.8958], ["Si", 0.7787, 0.9802, 0.9145]]}, "structure_after_r2scan": {"lattice_angstrom": [[10.88, 0.0, 0.0], [0.0, 10.88, 0.0], [0.0, 0.0, 31.999]], "sites_fractional": [["Si", 0.0182, 0.025, 0.4279], ["Si", 0.2136, 0.2447, 0.4275], ["Si", 0.0166, 0.5183, 0.414], ["Si", 0.2146, 0.7292, 0.4244], ["Si", 0.5119, 0.0122, 0.4281], ["Si", 0.7172, 0.221, 0.4216], ["Si", 0.534, 0.5256, 0.4264], ["Si", 0.7463, 0.7263, 0.4212], ["Si", 0.1258, 0.3733, 0.3775], ["Si", 0.3697, 0.1307, 0.3886], ["Si", 0.1202, 0.8797, 0.383], ["Si", 0.3763, 0.6277, 0.3873], ["Si", 0.6197, 0.3738, 0.3827], ["Si", 0.8734, 0.1239, 0.3838], ["Si", 0.6252, 0.8751, 0.3849], ["Si", 0.8752, 0.6265, 0.3755], ["Si", 0.9958, 0.247, 0.339], ["Si", 0.2517, 0.0033, 0.3419], ["Si", 0.0021, 0.7564, 0.338], ["Si", 0.2573, 0.5029, 0.3402], ["Si", 0.493, 0.2483, 0.3411], ["Si", 0.7502, 0.9972, 0.3407], ["Si", 0.4997, 0.7499, 0.3416], ["Si", 0.7468, 0.4948, 0.3386], ["Si", 0.125, 0.125, 0.2975], ["Si", 0.375, 0.375, 0.2975], ["Si", 0.125, 0.625, 0.2975], ["Si", 0.375, 0.875, 0.2975], ["Si", 0.625, 0.125, 0.2975], ["Si", 0.875, 0.375, 0.2975], ["Si", 0.625, 0.625, 0.2975], ["Si", 0.875, 0.875, 0.2975], ["Si", 0.0, 0.0, 0.255], ["Si", 0.25, 0.25, 0.255], ["Si", 0.0, 0.5, 0.255], ["Si", 0.25, 0.75, 0.255], ["Si", 0.5, 0.0, 0.255], ["Si", 0.75, 0.25, 0.255], ["Si", 0.5, 0.5, 0.255], ["Si", 0.75, 0.75, 0.255], ["Si", 0.125, 0.375, 0.2125], ["Si", 0.375, 0.125, 0.2125], ["Si", 0.125, 0.875, 0.2125], ["Si", 0.375, 0.625, 0.2125], ["Si", 0.625, 0.375, 0.2125], ["Si", 0.875, 0.125, 0.2125], ["Si", 0.625, 0.875, 0.2125], ["Si", 0.875, 0.625, 0.2125], ["Si", 0.0, 0.25, 0.17], ["Si", 0.25, 0.0, 0.17], ["Si", 0.0, 0.75, 0.17], ["Si", 0.25, 0.5, 0.17], ["Si", 0.5, 0.25, 0.17], ["Si", 0.75, 0.0, 0.17], ["Si", 0.5, 0.75, 0.17], ["Si", 0.75, 0.5, 0.17], ["Si", 0.125, 0.125, 0.1275], ["Si", 0.375, 0.375, 0.1275], ["Si", 0.125, 0.625, 0.1275], ["Si", 0.375, 0.875, 0.1275], ["Si", 0.625, 0.125, 0.1275], ["Si", 0.875, 0.375, 0.1275], ["Si", 0.625, 0.625, 0.1275], ["Si", 0.875, 0.875, 0.1275], ["Si", 0.0017, 0.0012, 0.0843], ["Si", 0.2455, 0.2532, 0.0827], ["Si", 0.0033, 0.4978, 0.0844], ["Si", 0.255, 0.7491, 0.0831], ["Si", 0.5023, 0.9941, 0.084], ["Si", 0.7497, 0.2497, 0.0882], ["Si", 0.4947, 0.5008, 0.0862], ["Si", 0.7506, 0.7516, 0.0844], ["Si", 0.1202, 0.3789, 0.0358], ["Si", 0.3811, 0.1288, 0.0438], ["Si", 0.1291, 0.8792, 0.0412], ["Si", 0.3765, 0.6153, 0.0389], ["Si", 0.6221, 0.3726, 0.0482], ["Si", 0.8713, 0.1304, 0.0445], ["Si", 0.6237, 0.8648, 0.0381], ["Si", 0.8802, 0.6274, 0.0437], ["Si", 0.9451, 0.2898, 0.0009], ["Si", 0.2577, 0.0098, 0.0016], ["Si", 0.0251, 0.7304, 0.0015], ["Si", 0.2314, 0.5209, 0.9916], ["Si", 0.5286, 0.2329, 0.0031], ["Si", 0.7305, 0.0236, 0.0036], ["Si", 0.5371, 0.6969, 0.9968], ["Si", 0.7449, 0.4985, 0.0085], ["Si", 0.9346, 0.7396, 0.9108], ["O", 0.8926, 0.7603, 0.7851], ["O", 0.1932, 0.375, 0.8353], ["O", 0.2399, 0.3287, 0.5514], ["Si", 0.9438, 0.4491, 0.5021], ["Si", 0.215, 0.4147, 0.5115], ["O", 0.4298, 0.1234, 0.9085], ["O", 0.1444, 0.4932, 0.7639], ["Mg", 0.6864, 0.2911, 0.8383], ["O", 0.8308, 0.3857, 0.982], ["Mg", 0.3713, 0.8512, 0.5047], ["O", 0.0472, 0.7298, 0.8768], ["Si", 0.8786, 0.5037, 0.8762], ["O", 0.5713, 0.3597, 0.7971], ["O", 0.7476, 0.795, 0.6291], ["O", 0.5181, 0.0543, 0.8361], ["O", 0.2817, 0.6355, 0.8545], ["O", 0.0654, 0.0483, 0.9037], ["O", 0.7533, 0.7893, 0.5358], ["O", 0.7579, 0.2755, 0.4664], ["Mg", 0.045, 0.7479, 0.6585], ["Si", 0.0982, 0.1596, 0.9359], ["Mg", 0.0465, 0.8285, 0.8107], ["Si", 0.5135, 0.0283, 0.7865], ["O", 0.4573, 0.5605, 0.6643], ["O", 0.5029, 0.4813, 0.474], ["O", 0.7999, 0.9831, 0.96], ["O", 0.2359, 0.7966, 0.4687], ["O", 0.7103, 0.5854, 0.5972], ["O", 0.4585, 0.7506, 0.6004], ["O", 0.6336, 0.229, 0.8962], ["O", 0.4879, 0.3, 0.9602], ["O", 0.9145, 0.398, 0.6886], ["O", 0.7926, 0.3867, 0.8797], ["O", 0.7922, 0.6078, 0.6785], ["Si", 0.7826, 0.244, 0.5149], ["O", 0.3476, 0.9315, 0.9707], ["O", 0.3369, 0.3537, 0.7731], ["Si", 0.4728, 0.3013, 0.764], ["O", 0.6558, 0.0175, 0.7692], ["Si", 0.8561, 0.7062, 0.5124], ["O", 0.4497, 0.6501, 0.7437], ["O", 0.4184, 0.892, 0.8908], ["O", 0.6504, 0.3143, 0.6308], ["O", 0.791, 0.0138, 0.6593], ["O", 0.8975, 0.2053, 0.6135], ["Mg", 0.5728, 0.5148, 0.76], ["O", 0.4771, 0.7383, 0.9517], ["O", 0.3658, 0.3699, 0.6216], ["O", 0.5001, 0.5225, 0.5586], ["O", 0.4796, 0.7075, 0.5119], ["Si", 0.3726, 0.8319, 0.9344], ["O", 0.3017, 0.5356, 0.5102], ["O", 0.9872, 0.0015, 0.8223], ["O", 0.1392, 0.8025, 0.6102], ["O", 0.1141, 0.6182, 0.4335], ["O", 0.8376, 0.084, 0.8864], ["Si", 0.8122, 0.6352, 0.7896], ["O", 0.4366, 0.3634, 0.8814], ["O", 0.7867, 0.1021, 0.5305], ["O", 0.4606, 0.151, 0.764], ["O", 0.208, 0.8534, 0.8391], ["Mg", 0.8454, 0.8524, 0.7378], ["O", 0.0009, 0.2213, 0.8502], ["O", 0.2305, 0.3311, 0.4695], ["O", 0.9444, 0.6522, 0.618], ["Si", 0.4937, 0.2621, 0.9102], ["O", 0.6441, 0.6248, 0.4347], ["Si", 0.3921, 0.6514, 0.6964], ["Mg", 0.7872, 0.2644, 0.924], ["Mg", 0.9763, 0.1589, 0.7852], ["O", 0.1114, 0.2513, 0.7693], ["O", 0.6254, 0.1102, 0.4359], ["Mg", 0.0795, 0.6482, 0.5764], ["O", 0.3271, 0.9522, 0.62], ["O", 0.973, 0.7828, 0.9569], ["O", 0.119, 0.1328, 0.44], ["Mg", 0.7315, 0.1868, 0.5918], ["Si", 0.8003, 0.653, 0.6292], ["O", 0.5614, 0.9406, 0.6422], ["Si", 0.2321, 0.3751, 0.6007], ["Si", 0.2012, 0.7461, 0.8736], ["O", 0.4654, 0.9607, 0.4714], ["O", 0.1301, 0.2848, 0.6222], ["O", 0.913, 0.3174, 0.522], ["O", 0.9471, 0.4457, 0.4518], ["Si", 0.1936, 0.3625, 0.7829], ["O", 0.829, 0.7582, 0.4637], ["O", 0.0169, 0.624, 0.7081], ["O", 0.2753, 0.4895, 0.9461], ["Si", 0.6934, 0.8967, 0.6607], ["Si", 0.9748, 0.077, 0.8645], ["Mg", 0.6027, 0.7068, 0.5636], ["O", 0.2027, 0.5246, 0.5986], ["O", 0.1579, 0.7368, 0.7674], ["Si", 0.0923, 0.3295, 0.868], ["Mg", 0.1029, 0.867, 0.5026], ["Si", 0.4355, 0.8579, 0.6342], ["O", 0.9658, 0.8781, 0.6918], ["O", 0.0808, 0.4831, 0.5184], ["Mg", 0.3859, 0.5685, 0.6073], ["O", 0.9674, 0.2224, 0.9532], ["O", 0.8781, 0.0441, 0.7376], ["Mg", 0.8136, 0.9471, 0.5047], ["Mg", 0.6378, 0.4287, 0.5829], ["O", 0.2303, 0.9122, 0.5438], ["O", 0.6845, 0.3019, 0.5461], ["O", 0.1228, 0.6254, 0.9888], ["O", 0.7148, 0.2049, 0.7136], ["Si", 0.8936, 0.5295, 0.706], ["O", 0.6463, 0.5939, 0.9847], ["O", 0.7977, 0.1987, 0.7947], ["O", 0.1039, 0.0488, 0.6], ["O", 0.6311, 0.9667, 0.9023], ["O", 0.8502, 0.5722, 0.8329], ["Si", 0.1431, 0.6185, 0.7376], ["O", 0.2441, 0.6255, 0.6999], ["O", 0.6675, 0.6627, 0.7822], ["O", 0.4058, 0.7947, 0.6799], ["O", 0.8661, 0.6076, 0.9127], ["O", 0.0196, 0.1165, 0.6727], ["O", 0.5136, 0.3736, 0.7221], ["O", 0.16, 0.269, 0.9085], ["O", 0.8465, 0.5566, 0.5159], ["Si", 0.1988, 0.9306, 0.5932], ["Mg", 0.794, 0.2894, 0.6675], ["O", 0.4503, 0.8958, 0.7781], ["Si", 0.5002, 0.0148, 0.8843], ["O", 0.6358, 0.1334, 0.9879], ["Mg", 0.4989, 0.3711, 0.6622], ["Si", 0.9199, 0.0182, 0.6868], ["Mg", 0.3168, 0.7754, 0.797], ["O", 0.1751, 0.1093, 0.9742], ["Si", 0.038, 0.1678, 0.6235], ["Si", 0.7484, 0.1293, 0.7533], ["Si", 0.4483, 0.5629, 0.5129], ["Mg", 0.319, 0.4869, 0.8876], ["O", 0.9739, 0.9676, 0.4729], ["O", 0.6886, 0.8442, 0.708], ["O", 0.9939, 0.7434, 0.5271], ["O", 0.0187, 0.452, 0.8806], ["O", 0.8441, 0.5321, 0.7542], ["O", 0.2426, 0.7707, 0.9219], ["Mg", 0.5693, 0.7874, 0.7494], ["O", 0.8417, 0.8447, 0.893], ["Si", 0.7741, 0.9661, 0.9108]]}, "definitions": "The barrier for holes is the channel's valence edge less the insulator's, and that for electrons is the insulator's conduction edge less the channel's. By our own rule, the glass's valence edge passes over one filled level for every 20 anions, which in oxides usually puts it 0.2 to 0.7 eV under the highest, and with nitrogen can put it further. Its conduction edge passes over up to as many empty levels that are spread over fewer than ten atoms.", "run_times": ["r²SCAN and HSE06 on the channel's crystal in our DFT code (8 atoms): 26 s on 16 vCPUs (Intel Xeon).", "melt, quench and vibrations of the glass with PET-MAD, 6 runs (117 atoms): 1,470 to 2,475 s each on 4 vCPUs (AMD EPYC, Intel Xeon).", "r²SCAN relaxation of the glass in our DFT code, 6 runs (117 atoms): 83 to 596 s each on 16 vCPUs (AMD EPYC, Intel Xeon).", "levels of the glass in our DFT code, once with HSE06 and twice with dielectric-dependent PBE0, 6 runs (117 atoms): 192 to 571 s each on 16 vCPUs (AMD EPYC, Intel Xeon).", "melt and quench of the insulator on the channel with PET-MAD, 10 runs (234 atoms): 640 to 1,475 s each on 16 vCPUs (AMD EPYC, Intel Xeon).", "r²SCAN relaxation of the stack in our DFT code, 10 runs (234 atoms): 103 to 280 s each on 16 vCPUs (AMD EPYC, Intel Xeon)."]}